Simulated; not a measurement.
{"formula": "Mg3SbN", "space_group": "Pm-3m", "property": "refractive index and optical absorption", "method": {"name": "r²SCAN by independent particles, moved to HSE06's gap, without excitons, local fields, phonons or spin–orbit coupling", "program": "dft", "known_error": "In our tests on 54 crystals with direct gaps over 1.2 eV, it missed the refractive index measured below the gap by 3% on average, while Abbe numbers were about a quarter too high, and absorption near the edge was often only half the measured."}, "notes": ["The onsets share the error of HSE06's gap. In our tests on 150 semiconductors to which it gave 1 to 4 eV, HSE06 missed the measured gap by 0.3 eV on average, and was up to about 1 eV too narrow in ionic ones.", "The remaining notes are on the crystal's structure and ground state.", "The gap in r²SCAN is typically 20 to 30% too narrow, by our tests.", "With spin–orbit coupling a gap in r²SCAN is usually too narrow, so it needn't be nearer the real one than the gap without."], "caution": "Some of these results are doubtful; see the notes after them.", "structure": {"cell": {"a": 4.344}, "sites": [["Mg", "3c", 0, 0.5, 0.5], ["Sb", "1a", 0, 0, 0], ["N", "1b", 0.5, 0.5, 0.5]], "relaxed_in": "r²SCAN", "starting_structure": "a calculated one from the Materials Project"}, "values": {"refractive_index_at_long_wavelengths": 3.18, "electronic_permittivity": 10.1, "refractive_index_at_589_nm": 3.64, "abbe_number": null, "onset_of_direct_absorption_at_1_per_μm_eV": 1.58, "onset_above_band_gap_eV": 0.16, "onset_of_direct_absorption_at_10_per_μm_eV": 2.47, "direct_absorption_at_589_nm_per_μm": 7.1, "efficiency_of_an_ideal_solar_cell_0.5_μm_thick_by_direct_absorption_percent": 26.6}, "ground_state": {"method": "r²SCAN", "program": "dft", "energy_above_hull_meV_per_atom": 0, "magnetic_order": "none"}, "notes_on_the_results": {"notes": ["Every transition is moved up by 0.21 eV, which makes the least direct gap 1.56 eV, as in HSE06. The band gap in HSE06 is 1.41 eV, and without phonons nothing is absorbed between the two.", "The transition across r²SCAN's least direct gap, at Γ, is allowed: its Kane energy 2|p|²/m is 3.61 eV, as a mean over polarisations. Several states lie at each end, and the Kane energy is summed over those at one end.", "Up to 9 eV, the mean ε₂, smoothed, has peaks of 19 at 4.1 eV, 15 at 5.5 eV and 5.1 at 7.3 eV.", "Light of 589 nm lies above the direct gap, so the index there is the real part of a complex one, which we haven't tested and which can change fast with the wavelength. The index rises by 0.2809 from 656 to 486 nm, for an Abbe number of 9.4, which doesn't count, since the crystal absorbs at or near those wavelengths.", "Sunlight (AM1.5G) offers 32.4 mA/cm² above the band gap of 1.41 eV, of which a film 500 nm thick on a mirror, with no reflection at its front, absorbs 26.1 by direct transitions. With only the radiative loss of a perfect absorber with that gap, a film's efficiency would be 26.6%.", "Spin–orbit coupling, which is left out, narrows the least direct gap by 0.16 eV, and may move the onsets by as much. The absorption at 589 nm could then be much stronger."]}, "run_times": {"this_property": ["HSE06 single point with band energies (5 atoms, 256 k-points, bands at 3 k-points): 14 s on 16 vCPUs (AMD EPYC).", "r²SCAN single point with independent-particle optics, 2 runs (5 atoms, 256 k-points): 3 s (1 k-point for the optics, 8 empty bands) and 10 s (18 empty bands) on 4 vCPUs (AMD EPYC).", "Together these used 4.6 vCPU-minutes."]}}